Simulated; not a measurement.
{"formula": "RuIrS4", "space_group": "P2_1/c", "property": "magnetic moments under pressure", "method": {"name": "r²SCAN, from cells of slightly less and more volume with the shape and atoms relaxed, at 0 K", "program": "dft", "known_error": "In our tests of r²SCAN on three strongly magnetic metals, the net moment's fall with pressure was within 12% of the measured one in two of them, but three times too small in YFe₂, and in 29 crystals whose d ln m/d ln V was 1 or more, another meta-GGA found no magnetic order in half, and typically differed by a factor of two in the rest."}, "notes": ["The values leave out spin–orbit coupling."], "caution": "The crystal's structure or ground state is in some doubt; see the notes after the results.", "values": {"log_moment_slope_with_log_volume": 4.6, "hydrostatic_bulk_modulus_GPa": 179}, "structure": {"cell": {"a": 5.667, "b": 5.665, "c": 5.673, "beta": 90.51}, "sites": [["Ru", "2a", 0, 0, 0], ["Ir", "2d", 0.5, 0, 0.5], ["S", "4e", 0.1177, 0.1204, 0.6203], ["S", "4e", 0.3706, 0.6266, 0.6274]], "relaxed_in": "r²SCAN", "starting_structure": "a calculated one from the Alexandria database"}, "ground_state": {"method": "r²SCAN", "program": "dft", "energy_above_hull_meV_per_atom": 71, "magnetic_order": "ferromagnetic", "kind_of_order_is_decided_in_this_method": false}, "notes_on_the_results": {"notes": ["With 2% less and more volume (steps of 0.02 in ln V), and the shape and atoms relaxed, in the same magnetic order, the pressure changes by +3.74 and −3.40 GPa, which is a bulk modulus of 179 GPa. Each 1% of volume changes a by 0.33%, b by 0.34% and c by 0.34%, and the angles too.", "The integral of the spin density's size, which is 0.07 μB per atom, changes by −8.97% when squeezed and by +9.41% when stretched, so d ln m/d ln V is 4.60. The net moment changes by −0.033 and +0.035 μB per formula unit.", "The remaining notes are on the crystal's structure and ground state.", "The magnetic order is undecided, since no order with opposed spins was tried. DFT often gives a metal weak moments that the real one lacks, so this one's may not be real."]}, "run_times": {"this_property": ["r²SCAN relaxation in a fixed cell, 7 runs (12 atoms, 490 k-points, spin-polarised): from 23 s to 1.9 min (both of those: 4 steps) on 16 vCPUs, summing to 6.7 min."]}}